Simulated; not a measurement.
{"formula": "Te2SeO7", "space_group": "Pmn2_1", "property": "point defect", "of": {"defect": "interstitial Te"}, "method": {"name": "r²SCAN+rVV10 supercell at one k-point, searched from several starting structures in PBEsol, relaxed in VASP, given its energies by single points in our DFT code, corrected for its size, and set against HSE06's band edges", "program": "VASP 6.6.1 for the supercells' structures, with our DFT code for their energies, our DFT code for the band edges and the permittivity, and pydefect 0.10.1 for the correction", "known_error": "This sort of defect wasn't checked systematically, but donors' levels deeper than 0.1 eV were 0.4 eV from measured ones on average, and anion vacancies' 0.6 eV; formation energies were 0.5 eV off for Schottky and Frenkel pairs, nearly all in halides, and a like calculation of neutral oxygen vacancies was 0.8 eV off. All those tests but the oxygen vacancies' had VASP's energies for the supercells, and not our DFT code's. The cells weren't relaxed again in our DFT code, which would usually change the energies only slightly. A capture's relaxation and emission peak are more sensitive to that."}, "notes": ["Charges from +4 to 0 were calculated, in a supercell of 80 atoms whose images lie 11.3 Å apart. There, at one mean-value k-point, away from Γ, VASP relaxed 19 defect structures with PBEsol, and then, with r²SCAN+rVV10, the best at each charge that the defect held. A relaxation stops, often at its first step in the second functional, once it is predicted to gain under 4 meV more in the first or 8 meV in the second, and that gain is counted. One that runs out of steps may have up to 50 meV left. The size correction (after Kumagai and Oba) uses a static permittivity of 12.2 to 15.3 by axis.", "The remaining notes are on the crystal's structure and ground state.", "The gap in r²SCAN+rVV10 is typically 20 to 30% too narrow, by our tests."], "caution": "Some of these results are doubtful; see the notes after them.", "structure": {"cell": {"a": 8.577, "b": 7.371, "c": 4.768}, "sites": [["Te", "4b", 0.2062, 0.1709, 0], ["Se", "2a", 0, 0.4595, 0.4315], ["O", "2a", 0, 0.103, 0.1293], ["O", "2a", 0, 0.3027, 0.6792], ["O", "2a", 0, 0.6649, 0.5561], ["O", "4b", 0.1588, 0.431, 0.2363], ["O", "4b", 0.2147, 0.9165, 0.8469]], "relaxed_in": "r²SCAN+rVV10", "starting_structure": "a calculated one from the Open Quantum Materials Database"}, "values": {"host_band_gap_eV": 4.55, "stable_charges": [2, 0], "further_charges_may_be_stable": true, "transition_levels": [{"charges": "+2/0", "above_valence_band_eV": 2.32, "below_conduction_band_eV": 2.23}], "formation_energy_with_fermi_level_at_valence_band_top_eV": {"+2": -1.13, "+1": 1.24, "0": 3.52}, "formation_energy_with_fermi_level_in_mid_gap_eV": 3.42, "growth_for_these_energies": {"chemical_potentials_from_elements_at_0_K_eV": {"Te": -2.09}, "in_equilibrium_with": ["the phases into which the crystal would decompose, in its place", "solid TeO₃ from the Materials Project", "solid Te₄O₉ from the Materials Project"]}, "capture_of_a_carrier": {"charge_before": 0, "captures": "hole", "zero_phonon_line_eV": 2.28, "relaxation_energy_eV": 0.93, "mean_phonon_energy_meV": null, "huang_rhys_factor": null, "classical_barrier_to_nonradiative_capture_eV": null, "emission_peak_if_radiative_eV": 1.35, "emission_width_at_300_K_eV": 0.58}}, "ground_state": {"method": "r²SCAN+rVV10", "program": "our DFT code", "energy_above_hull_meV_per_atom": 37, "magnetic_order": "none"}, "notes_on_the_results": {"notes": ["Aligned by the mean electrostatic potential, HSE06's valence-band top lies 0.55 eV below r²SCAN+rVV10's, and its conduction-band bottom 0.40 eV above r²SCAN+rVV10's, whose gap is 3.60 eV with the supercell's settings. These values leave out spin–orbit coupling, which narrows the ground state's gap by 0.04 eV. Unless it is said below, a deep level stays put while those edges move, so its depth changes by that edge's shift.", "The formation energies and levels are from single points in our DFT code with r²SCAN+rVV10, at the same k-point, on the structures that VASP relaxed: the perfect cell's and the defect's at charges of +4, +3, +2, +1 and 0. The elements' energies are our DFT code's too, as the chemical potentials are. The structures, the spins, the orbitals that decide which states count, the trapped electron's binding and the relaxation that follows a capture are VASP's. So are r²SCAN's own gap and band edges above, and the energy by which the perfect crystal traps a carrier, which therefore compares only roughly with the energies here.", "The level (+2/0) takes more than one electron at once, but there the charge +1 lies 0.04 eV higher, so near that a negative U isn't shown.", "At a charge of +4, it has 4 O at 1.92 to 2.14 Å. At a charge of +2, it has 4 O at 1.85 to 2.07 Å, and one O atom has moved 1.2 Å off its site. At a charge of 0, it has 2 O at 1.94 to 2.12 Å, and one O atom has moved 1.1 Å off its site.", "By these energies the crystal can't form from O₂ at 1000 K and 1 bar (−1.10 eV for O), so, of the growths that its competing phases allow, the one that needs the least of that gas is taken, whether or not it is the best. These energies put the crystal 37 meV per atom above its competing phases of other formulas, so it is taken as level with them, which narrows the chemical potentials' range or fixes them. From its element at 0 K, whatever else that would form, it costs 2.09 eV less.", "At a charge of 0 the defect can capture a hole from the valence-band top, which frees 2.28 eV. The atoms then move, and give 0.93 eV to phonons, so the emission peaks at 1.35 eV. Of that relaxation, 0.29 eV is the correction for the cell's size, mostly for the ions' polarisation beyond it. The motion and its forces are only those within the cell. By the forces that set off that motion, the phonons' mean energy is 48 meV, and so the Huang–Rhys factor is 19. That makes the band 0.50 eV wide at half its height in the cold, and 0.58 eV at 300 K. The two states' parabolas cross 0.49 eV up, which is the classical barrier to capture without light. Any error in HSE06's gap passes into these energies. This capture is at the level (+1/0), 2.28 eV above the valence-band top and 2.27 eV below the conduction-band bottom. That isn't among the levels above, since the state at a charge of +1 misses being stable by 0.04 eV where it comes nearest. In that state, with one unpaired electron and 68% of the atoms' spin on two O and one Se, it has 4 O at 1.87 to 2.07 Å, and one O atom has moved 1.2 Å off its site. The atoms' path between the two charges isn't known, so the phonons' energy, the Huang–Rhys factor and the barrier can't be trusted. The hole is taken from its band's edge, though by this method it first traps itself in this crystal, by 0.43 eV, which would lower the zero-phonon line by as much. In our tests in GaN, this method's emission peaks were 0.15 to 0.9 eV too low.", "No run was made at a negative charge, since the search stops where PBEsol shows no level of the defect's own for more electrons, so such a state isn't ruled out. The search stops at a charge of +4, though the defect has more electrons to lose. So a level may be missing, and the formation energy too high where the Fermi level is low.", "These further numbers aren't settled. A state at a charge of +3 isn't counted, since a carrier might trap itself more deeply. If it is counted, then by r²SCAN+rVV10's own states, at +4, +3, +2, +1 and 0, the metastable (+4/+3) lies 1.83 eV above the valence-band top. At a charge of +3 the search for a trapped electron found one that is bound by 2.94 eV, but only 21% of it lies on its leading atom.", "At a charge of +4, but for the move of the valence-band top to HSE06's, holes are bound hardly more deeply than in the perfect crystal, if at all, and may lie on the host. So that charge isn't counted. Whether a charge more positive than +2 is stable isn't known, since that turns on an energy that this method can't give.", "These numbers aren't settled, and are only for information. With the Fermi level at the valence-band top, the formation energy came out at −3.18 eV at a charge of +4. Counted from the valence-band top, the runs put the level (+4/+2) at 1.03 eV.", "With the Fermi level less than 0.56 eV above the valence-band top its energy is below zero, so it would form until it had pushed the Fermi level back.", "Each charge's spin was chosen at a k-point that splits degenerate levels, and in PBEsol unless another came close there, so a higher one may be the true one. Only its likeliest places were calculated, so a lower one may have been missed. Only the nearest neighbours are listed, so longer bonds may be left out. HSE06 often makes so wide a gap too narrow, by a few tenths of an eV or, in the widest, by over 2 eV, so levels may lie further from one edge or both than is given, and one just inside the true gap may be missed. The edges' error also passes into the formation energies of charged states, and of those with a shallow or localised carrier."]}, "run_times": {"this_property": ["Our DFT code, r²SCAN single point, 2 runs (20 atoms): 11 s (45 k-points) and 34 s (144 k-points) on 4 vCPUs (Intel Xeon).", "Our DFT code, r²SCAN single point with band energies, 2 runs (20 atoms, 45 k-points): 14 s (bands at 47 k-points) and 17 s (bands at 64 k-points) on 16 vCPUs (AMD EPYC).", "Our DFT code, r²SCAN single point with band energies, 2 runs (20 atoms): 16 s (72 k-points, bands at 4 k-points) and 23 s (45 k-points, bands at 10 k-points) on 4 vCPUs (AMD EPYC).", "Our DFT code, HSE06 single point with band energies (20 atoms, 24 k-points, bands at 4 k-points): 1.8 min on 16 vCPUs (AMD EPYC).", "Our DFT code, r²SCAN DFPT Γ-point phonons, permittivity and Born charges with their ground state (20 atoms, 45 k-points, further k-points of its own for the field's response): 56 s on 16 vCPUs (AMD EPYC).", "pydefect, finite-size charge corrections, 28 runs: 2 to 4 s each on 4 vCPUs, summing to 68 s.", "Our DFT code, r²SCAN+rVV10 single point, 6 runs (1 k-point): from 20 s (81 atoms, charged cell) to 66 s (81 atoms, spin-polarised, charged cell) on 4 vCPUs (Intel Xeon), summing to 4.6 min.", "Our DFT code, r²SCAN+rVV10 single point with band energies (20 atoms, 72 k-points, bands at 4 k-points): 45 s on 4 vCPUs (Intel Xeon).", "Its runs, timed or not, include those on the perfect crystal, and any on an element, but not those behind its hull of competing phases."]}}